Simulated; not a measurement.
{"formula": "Zn2AlO2N", "space_group": "Cmc2_1", "property": "point defect", "of": {"defect": "C on N's site"}, "method": {"name": "r²SCAN supercell at one k-point, searched from several starting structures in PBEsol, corrected for its size, and set against HSE06's band edges", "program": "VASP 6.6.1, with our DFT code for the band edges and the permittivity, and pydefect 0.10.1 for the correction", "known_error": "Twenty-four acceptors' levels were 0.26 eV from measured ones on average, and mostly too deep; formation energies were 0.5 eV off for Schottky and Frenkel pairs, nearly all in halides, and a like calculation of neutral oxygen vacancies was 0.8 eV off."}, "notes": ["Charges from +3 to −1 were calculated, in a supercell of 72 atoms whose images lie 9.5 Å apart. There, at one mean-value k-point, away from Γ, VASP relaxed 15 defect structures with PBEsol, and then, with r²SCAN, the best at each charge that the defect held. A relaxation stops, often at its first step in the second functional, once it is predicted to gain under 4 meV more in the first or 8 meV in the second, and that gain is counted. One that runs out of steps may have up to 50 meV left. The size correction (after Kumagai and Oba) uses a static permittivity of 8.0 to 10.1 by axis.", "Each charge's spin was chosen at a k-point that splits degenerate levels, and in PBEsol unless another came close there, so a higher one may be the true one. Only the nearest neighbours are listed, so longer bonds may be left out. HSE06 often makes so wide a gap too narrow, by a few tenths of an eV or, in the widest, by over 2 eV, so levels may lie further from one edge or both than is given, and one just inside the true gap may be missed. The edges' error also passes into the formation energies of charged states, and of those with a shallow or localised carrier.", "The remaining notes are on the crystal's structure and ground state.", "The gap of an oxide of Zn, Cd, In or tetravalent Sn in r²SCAN is often half the real one."], "caution": "Some of these results are doubtful; see the notes after them.", "structure": {"cell": {"a": 9.463, "b": 5.531, "c": 5.169}, "sites": [["Zn", "8b", 0.1594, 0.1751, 0], ["Al", "4a", 0, 0.3406, 0.4963], ["O", "8b", 0.1551, 0.1761, 0.6045], ["N", "4a", 0, 0.3548, 0.1405]], "relaxed_in": "r²SCAN", "starting_structure": "a calculated one from the Alexandria database"}, "values": {"host_band_gap_eV": 3.31, "stable_charges": [1, 0, -1], "further_charges_may_be_stable": true, "transition_levels": [{"charges": "+1/0", "above_valence_band_eV": 1.15, "below_conduction_band_eV": 2.17}, {"charges": "0/-1", "above_valence_band_eV": 2.19, "below_conduction_band_eV": 1.12}], "formation_energy_with_fermi_level_at_valence_band_top_eV": {"+1": 3.71, "0": 4.85, "-1": 7.04}, "formation_energy_with_fermi_level_in_mid_gap_eV": 4.85, "growth_for_these_energies": {"chemical_potentials_from_elements_at_0_K_eV": {"C": -0.45, "N": -0.07}, "in_equilibrium_with": ["the phases into which the crystal would decompose, in its place", "elemental Zn", "solid Zn₃N₂ from the Materials Project", "solid ZnCN₂ from the Materials Project"]}, "unpaired_electrons": {"+1": 2, "0": 1, "-1": 0}, "capture_of_a_carrier": {"charge_before": -1, "captures": "hole", "zero_phonon_line_eV": 2.19, "relaxation_energy_eV": 0.68, "mean_phonon_energy_meV": 62, "huang_rhys_factor": 10.9, "classical_barrier_to_nonradiative_capture_eV": 0.84, "emission_peak_if_radiative_eV": 1.51, "emission_width_at_300_K_eV": 0.53}}, "ground_state": {"method": "r²SCAN", "program": "our DFT code", "energy_above_hull_meV_per_atom": 10, "magnetic_order": "none"}, "notes_on_the_results": {"notes": ["Aligned by the mean electrostatic potential, HSE06's valence-band top lies 0.75 eV below r²SCAN's, and its conduction-band bottom 0.25 eV above r²SCAN's, whose gap is 2.31 eV with the supercell's settings. Unless it is said below, a deep level stays put while those edges move, so its depth changes by that edge's shift.", "At a charge of −1, it has 2 Al at 1.88 Å and 2 Zn at 1.92 Å, where N had 2 Al at 1.84 Å and 2 Zn at 1.95 Å. At a charge of 0, with one unpaired electron and 49% of the atoms' spin on one C, it has 2 Al at 1.93 Å and 2 Zn at 1.98 Å, where N had 2 Al at 1.84 Å and 2 Zn at 1.95 Å. At a charge of +1, with two unpaired electrons and 48% of the atoms' spin on one C, it has 2 Al at 1.98 to 2.01 Å and 2 Zn at 2.04 to 2.07 Å, where N had 2 Al at 1.84 Å and 2 Zn at 1.95 Å. At a charge of +2, with three unpaired electrons and 45% of the atoms' spin on one C, it has 2 Al at 2.07 to 2.10 Å and 2 Zn at 2.08 Å, where N had 2 Al at 1.84 Å and 2 Zn at 1.95 Å.", "By these energies the crystal can't form from N₂ and O₂ at 1000 K and 1 bar (−1.03 eV for N and −1.10 eV for O), so, of the growths that its competing phases allow, the one that needs the least of those gases is taken, whether or not it is the best. These energies put the crystal 10 meV per atom above its competing phases of other formulas, which is within the functional's error, so it is taken as level with them, which narrows the chemical potentials' range or fixes them.", "At a charge of −1 the defect can capture a hole from the valence-band top, which frees 2.19 eV. The atoms then move, by 1.9 amu^½ Å in mass-weighted distance, and give 0.68 eV to phonons, so the emission peaks at 1.51 eV. Of that relaxation, 0.27 eV is the correction for the cell's size, mostly for the ions' polarisation beyond it. The motion and its forces are only those within the cell. By the forces that set off that motion, the phonons' mean energy is 62 meV, and so the Huang–Rhys factor is 11. That makes the band 0.49 eV wide at half its height in the cold, and 0.53 eV at 300 K. The two states' parabolas cross 0.84 eV up, which is the classical barrier to capture without light. Any error in HSE06's gap passes into these energies. Stiff modes rule the phonons' mean energy, so the Huang–Rhys factor is a lower bound. The hole is taken from its band's edge, though by this method it first traps itself in this crystal, by 0.30 eV, which would lower the zero-phonon line by as much. In our tests in GaN, this method's emission peaks were 0.15 to 0.9 eV too low.", "At a charge of +2, but for the move of the valence-band top to HSE06's, holes are bound hardly more deeply than in the perfect crystal, if at all, and may lie on the host. So that charge isn't counted. Whether a charge more positive than +1 is stable isn't known, since that turns on an energy that this method can't give.", "These numbers aren't settled, and are only for information. With the Fermi level at the valence-band top, the formation energy came out at 7.15 eV at a charge of +3 and 3.45 eV at +2. Counted from the valence-band top, the runs put the level (+2/+1) at 0.25 eV."]}, "run_times": {"this_property": ["Our DFT code, r²SCAN single point (12 atoms, 72 k-points): 8 s on 4 vCPUs (AMD EPYC).", "Our DFT code, HSE06 single point with band energies (12 atoms, 105 k-points, bands at 4 k-points): 80 s on 16 vCPUs (AMD EPYC).", "Our DFT code, r²SCAN single point with band energies (12 atoms, 126 k-points, bands at 4 k-points): 25 s on 4 vCPUs (Intel Xeon Platinum 8259CL).", "Our DFT code, r²SCAN DFPT Γ-point phonons, permittivity and Born charges with their ground state (12 atoms, 120 k-points, further k-points of its own for the field's response): 38 s on 16 vCPUs (AMD EPYC).", "pydefect, finite-size charge corrections, 23 runs: 2 to 3 s each on 4 vCPUs, summing to 52 s.", "Its runs, timed or not, include those on the perfect crystal, and any on an element, but not those behind its hull of competing phases."]}}